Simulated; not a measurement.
{"material": "amorphous B₅₄N₄₆ at 2.716 g/cm³", "family": "covalent amorphous films", "design": {"base": "B", "second": "N", "second_percent": 46, "third": null, "third_percent": 0, "fourth": null, "fourth_percent": 0, "packing": 77}, "nominal_atomic_percent": {"B": 54.0, "N": 46.0}, "method": "One cell of this glass, which learned potentials quenched from the melt and DFT then relaxed. One cell's values scatter about the glass's. Springs hindered gas molecules from forming while it was hot, and where there is Si they also hinder any O from bonding to C or H. The density is an input. So fast a quench leaves far more dangling bonds than a real film has, and the composition may really crystallise or unmix. VASP then calculated the cells in r²SCAN+rVV10 at one k-point, without spin. A learned potential proposes how the ions follow a strain or a field, and directions in which it slides are pinned. That can leave one cell's modulus a fifth too high. The moduli are Voigt's averages, an upper bound. Neighbours are counted within 0.4 Å of the sum of their covalent radii but not across four-membered rings, and their means are over the atoms other than hydrogen. The mean bond length averages each kind of bond's median, and leaves out bonds to hydrogen. The formation energy is from the elements' crystals and molecules, with no correction. The electrons' responses are plain r²SCAN's. The spectrum is of independent electrons on a finer mesh, with the empty bands raised by HSE06's shift. The index is at 633 nm, from ε∞ in a finite field, with that spectrum's dispersion.", "check_against_measurements": {"summary": "Against measurements on deposited films, at their measured densities, this method's mean error, and its root-mean-square error in a change, were: Young's modulus 15% high and 31% (9 cases, and 4 with no value); index 31% high and 76% (10 cases, and 7 with no value); dielectric constant κ 4% low and 23% (13 cases, and 1 with no value). Over amorphous materials of all sorts, they were 1% high and 2% for 50 bond lengths, and 1% high and 13% for 53 coordination numbers. The index did no better than predicting no change. No formation energy or thermal conductivity was compared.", "properties": {"Young's modulus": {"bar": "missed, with an error in a change of 31%, against a bar of 22% and 143% for predicting no change", "least_change_taken_as_resolved": "37%"}, "dielectric constant κ": {"bar": "missed, with an error in a change of 23%, against a bar of 15% and 40% for predicting no change", "least_change_taken_as_resolved": "27%"}, "mean bond length": {"bar": "missed, with an error in a change of 2.7% among films, against a bar of 2% and 22% for predicting no change", "least_change_taken_as_resolved": "4%"}, "mean coordination number": {"bar": "missed, with an error in a change of 13% (15% among films), against a bar of 10% and 69% for predicting no change", "least_change_taken_as_resolved": "17%"}}, "failed": {"refractive index": "an error in a change of 76%, against a bar of 3.5% and 18% for predicting no change"}}, "atoms_in_the_cell": {"B": 54, "N": 46}, "density_g_per_cm3": 2.716, "youngs_modulus_gpa": 401.713, "mean_coordination": 3.56, "mean_bond_length_angstrom": 1.556, "formation_energy_ev_per_atom": -0.831, "pressure_gpa": -3.62, "refractive_index": 2.473, "bulk_modulus_gpa": 223.445, "shear_modulus_gpa": 167.33, "electronic_dielectric_constant": 5.359, "hse06_gap_between_levels_at_gamma_ev": 1.846, "failures": ["It gave no ions' response. The learned potential, which proposes the ions' moves, kept sliding into other minima."], "structure_from_the_learned_potential": {"cubic_cell_side_angstrom": 9.089, "positions_angstrom": {"B": [[3.657, 5.35, 6.313], [6.19, 0.827, 1.353], [5.625, 2.444, 4.194], [3.665, 4.292, 8.898], [0.262, 4.036, 6.983], [6.352, 0.12, 7.154], [7.346, 5.065, 0.884], [9.018, 3.032, 2.583], [7.191, 6.966, 6.386], [7.887, 2.693, 4.674], [5.919, 4.061, 4.866], [1.847, 8.94, 6.266], [7.221, 7.301, 3.927], [7.42, 3.015, 1.137], [8.184, 8.273, 1.743], [2.919, 1.913, 4.984], [4.995, 8.602, 4.989], [5.704, 2.075, 8.418], [8.803, 8.624, 7.242], [5.604, 5.556, 8.2], [0.136, 4.831, 2.855], [3.769, 4.353, 3.85], [2.258, 2.745, 7.025], [3.866, 0.892, 0.833], [0.679, 0.969, 4.098], [7.296, 0.36, 4.426], [3.254, 6.249, 8.82], [4.713, 7.79, 1.199], [2.764, 8.154, 8.627], [0.122, 7.81, 4.972], [2.383, 8.64, 3.989], [3.416, 2.653, 0.002], [1.536, 8.976, 1.635], [1.239, 3.483, 4.676], [2.426, 5.48, 2.074], [6.125, 3.966, 3.264], [0.433, 7.07, 2.71], [8.532, 5.24, 5.292], [0.919, 2.861, 0.375], [4.988, 2.731, 2.251], [3.991, 6.931, 3.305], [1.37, 6.499, 6.947], [1.881, 6.011, 4.524], [1.617, 0.825, 8.441], [3.962, 0.892, 7.138], [7.087, 3.456, 6.824], [8.482, 2.981, 8.973], [4.838, 3.052, 5.978], [2.351, 2.214, 2.515], [4.844, 5.349, 1.575], [8.043, 5.793, 7.848], [7.986, 0.948, 8.982], [0.635, 6.466, 0.54], [7.656, 4.182, 2.416]], "N": [[3.782, 8.107, 4.165], [4.444, 4.559, 5.31], [3.308, 5.234, 0.918], [0.544, 7.933, 1.427], [2.434, 6.015, 5.963], [5.776, 3.076, 7.183], [6.308, 8.373, 4.322], [8.381, 5.901, 0.12], [2.425, 0.176, 0.549], [1.732, 0.62, 2.884], [4.001, 7.485, 9.073], [2.671, 0.036, 7.391], [7.978, 7.236, 2.733], [5.921, 5.25, 0.473], [0.768, 7.926, 6.369], [2.98, 5.66, 3.474], [7.435, 8.275, 6.904], [4.86, 6.73, 2.206], [8.254, 3.345, 7.591], [4.087, 5.329, 7.803], [0.176, 2.479, 4.107], [0.142, 0.45, 8.235], [1.992, 0.688, 5.07], [1.797, 6.74, 8.462], [7.435, 4.004, 5.414], [1.999, 2.357, 8.476], [6.678, 5.92, 7.275], [6.913, 1.712, 4.524], [4.801, 4.256, 2.622], [1.328, 3.397, 6.231], [6.055, 2.348, 1.141], [7.559, 0.313, 1.236], [5.063, 0.109, 6.379], [8.703, 0.037, 4.491], [4.303, 1.526, 8.515], [3.509, 2.204, 6.302], [7.924, 6.633, 5.111], [3.585, 2.196, 1.619], [0.999, 5.74, 1.923], [6.713, 1.026, 8.175], [0.09, 5.491, 6.851], [4.973, 0.088, 1.433], [0.67, 4.925, 4.325], [1.241, 7.362, 4.016], [1.147, 2.777, 1.787], [2.634, 3.0, 3.962]]}}, "structure_relaxed_by_dft": {"cubic_cell_side_angstrom": 9.089, "positions_angstrom": {"B": [[3.642, 5.322, 6.305], [6.218, 0.743, 1.465], [5.546, 2.468, 4.273], [3.704, 4.283, 8.915], [0.242, 4.05, 7.042], [6.356, 0.075, 7.144], [7.351, 5.29, 0.927], [8.978, 3.053, 2.548], [7.182, 6.978, 6.334], [7.866, 2.709, 4.677], [6.039, 4.292, 4.786], [1.843, 8.936, 6.251], [7.218, 7.271, 3.899], [7.344, 2.87, 1.889], [8.2, 8.272, 1.703], [2.945, 1.91, 4.959], [4.989, 8.574, 4.97], [5.668, 2.005, 8.05], [8.817, 8.625, 7.232], [5.611, 5.572, 8.173], [0.139, 4.826, 2.874], [3.758, 4.327, 3.841], [2.228, 2.726, 7.03], [3.907, 0.864, 0.843], [0.65, 0.993, 4.102], [7.278, 0.378, 4.462], [3.258, 6.232, 8.805], [4.723, 7.755, 1.165], [2.78, 8.147, 8.616], [0.117, 7.82, 4.962], [2.363, 8.636, 3.983], [3.466, 2.646, 0.032], [1.531, 9.019, 1.606], [1.212, 3.485, 4.685], [2.411, 5.439, 2.073], [6.176, 4.202, 3.245], [0.449, 7.077, 2.69], [8.575, 5.265, 5.301], [0.955, 2.854, 0.373], [4.92, 2.649, 2.428], [3.999, 6.9, 3.309], [1.373, 6.503, 6.944], [1.878, 6.004, 4.513], [1.64, 0.827, 8.423], [3.936, 0.886, 7.112], [7.076, 3.463, 6.786], [8.523, 2.743, 8.889], [4.786, 3.041, 5.847], [2.324, 2.178, 2.49], [4.832, 5.306, 1.563], [8.05, 5.791, 7.84], [7.984, 1.064, 8.964], [0.65, 6.521, 0.536], [7.708, 4.422, 2.37]], "N": [[3.774, 8.085, 4.15], [4.441, 4.519, 5.304], [3.288, 5.209, 0.903], [0.578, 7.948, 1.405], [2.444, 6.012, 5.962], [5.747, 3.057, 7.048], [6.312, 8.344, 4.343], [8.377, 5.997, 0.1], [2.461, 0.163, 0.542], [1.717, 0.643, 2.86], [4.011, 7.455, 9.033], [2.659, 0.041, 7.385], [8.002, 7.268, 2.722], [5.93, 5.267, 0.454], [0.779, 7.918, 6.362], [2.978, 5.638, 3.467], [7.456, 8.245, 6.92], [4.826, 6.697, 2.185], [8.179, 3.428, 7.674], [4.081, 5.287, 7.793], [0.146, 2.503, 4.11], [0.173, 0.47, 8.19], [2.001, 0.675, 5.052], [1.809, 6.746, 8.456], [7.469, 4.034, 5.416], [2.04, 2.376, 8.49], [6.674, 5.917, 7.238], [6.868, 1.735, 4.536], [4.799, 4.196, 2.606], [1.259, 3.36, 6.269], [6.137, 2.182, 1.637], [7.558, 0.251, 1.148], [5.044, 0.075, 6.362], [8.689, 0.064, 4.513], [4.339, 1.541, 8.503], [3.456, 2.203, 6.311], [7.968, 6.651, 5.088], [3.591, 2.151, 1.624], [1.015, 5.755, 1.927], [6.71, 1.043, 8.097], [0.106, 5.509, 6.863], [4.981, 0.028, 1.435], [0.684, 4.926, 4.354], [1.253, 7.376, 3.998], [1.148, 2.762, 1.751], [2.606, 3.014, 3.97]]}}, "run_times": ["melt and quenches on learned NEPs in LAMMPS, and an anneal on PET-MAD-S 1.6, 6 runs (100 atoms): 4,124 to 7,313 s each on 4 vCPUs (AMD EPYC).", "r²SCAN+rVV10 relaxation in VASP, 6 runs (100 atoms): 320 to 1,009 s each on 16 vCPUs (AMD EPYC, Intel Xeon).", "r²SCAN response to a field in VASP, 4 runs (100 atoms): 469 to 837 s each on 16 vCPUs (AMD EPYC, Intel Xeon).", "r²SCAN+rVV10 force constants in VASP, with no result, 2 runs: 237 to 371 s each on 16 vCPUs (AMD EPYC).", "r²SCAN+rVV10 elastic constants in VASP, 6 runs (100 atoms): 488 to 1,103 s each on 16 vCPUs (AMD EPYC, Intel Xeon).", "HSE06 levels in VASP, 4 runs (100 atoms): 52 to 82 s each on 16 vCPUs (AMD EPYC, Intel Xeon).", "r²SCAN optical spectrum in VASP, 4 runs (100 atoms): 179 to 389 s each on 16 vCPUs (AMD EPYC, Intel Xeon).", "r²SCAN+rVV10 force constants in VASP, 2 runs (100 atoms): 428 to 520 s each on 16 vCPUs (AMD EPYC, Intel Xeon)."]}